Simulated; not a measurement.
{"formula": "CaLaCo2Ge4", "space_group": "Amm2", "property": "relaxed structure and formation energy", "method": {"name": "r²SCAN", "program": "dft", "known_error": "On magnetic metals in our tests, it missed measured formation enthalpies by 0.08 eV per atom and volumes by 2% on average. Its competing phases and elements may have used any of our builds. Put on one zero, their energies agreed within 0.13 meV per atom in nine of ten, but about one magnetic run in fifty ended in another state."}, "notes": ["A learned potential took the relaxation's first steps, and DFT finished it. No distortion of lower symmetry was looked for, except any that an order of spins or orbitals brings, so the crystal may be unstable against one.", "The hull is built from a list of measured and predicted phases of these elements, in the same method. Most of those were relaxed by a learned potential and then loosely by DFT, which in a few left the potential's cell as it was.", "In our tests the cohesive energies of 22 transition metals missed by 0.4 eV per atom on average, and a compound carries its elements' errors in proportion.", "The states at the Fermi level are averaged over about 0.1 eV.", "A label such as Co1 counts that element's sites, in the structure's order.", "Our list of phases has no other structure of this formula, so none was compared.", "r²SCAN puts the magnetic metals Cr, Fe and Co too low in energy beside many of their compounds, so one that has been made can seem unstable, most of all where that element is among its competing phases. In our tests, the formation energies of CoSb, Co₂P, Zr₂Co, HfCo₂, FeGe, FeSi and Cr₃Si lay about 0.1 to 0.2 eV per atom above measured ones, but those of Pt's alloys with Cr or Fe (CrPt₃, FePt, FePt₃ and Fe₃Pt) lay about as far below."], "caution": "Some of these results are doubtful; see the notes after them.", "structure": {"cell": {"a": 4.159, "b": 4.301, "c": 16.799}, "sites": [["Ca", "2a", 0, 0, 0], ["La", "2b", 0.5, 0, 0.2178], ["Co", "2a", 0, 0, 0.7882], ["Co", "2b", 0.5, 0, 0.4252], ["Ge", "2a", 0, 0, 0.3601], ["Ge", "2a", 0, 0, 0.6503], ["Ge", "2b", 0.5, 0, 0.5605], ["Ge", "2b", 0.5, 0, 0.8599]], "relaxed_in": "r²SCAN", "before_relaxation": {"source": "a calculated one from the Open Quantum Materials Database", "space_group": "Amm2", "cell": {"a": 4.202, "b": 4.299, "c": 16.92}, "sites": [["Ca", "2a", 0, 0, 0], ["La", "2b", 0.5, 0, 0.217], ["Co", "2a", 0, 0, 0.7887], ["Co", "2b", 0.5, 0, 0.4262], ["Ge", "2a", 0, 0, 0.3591], ["Ge", "2a", 0, 0, 0.6514], ["Ge", "2b", 0.5, 0, 0.562], ["Ge", "2b", 0.5, 0, 0.8587]]}}, "values": {"formation_energy_eV_per_atom": -0.527, "energy_above_hull_meV_per_atom": 34, "cohesive_energy_eV_per_atom": 4.4, "band_gap_eV": 0.0, "states_at_fermi_level_per_eV_per_atom": 0.55, "unenhanced_sommerfeld_coefficient_mJ_per_K2_per_mol_of_atoms": 1.29, "density_g_per_cm3": 6.49, "volume_Å3_per_atom": 18.78, "magnetic_order": "antiferromagnetic", "kind_of_order_is_decided_in_this_method": true, "net_moment_μB_per_formula_unit": 0.0, "dimensions_of_bonding": 3, "is_polar": true, "nearest_neighbours_Å": {"Co–Ge": 2.27, "Ca–Ge": 3.14, "La–Ge": 3.17}, "neighbours": {"Ca": "10 Ge at 3.14 to 3.32 Å and 4 Co at 3.24 Å", "La": "10 Ge at 3.17 to 3.41 Å and 4 Co at 3.22 Å", "Co1": "5 Ge (1 at 2.32, 2 at 2.40 and 2 at 2.47 Å) and 4 La at 3.22 Å", "Co2": "5 Ge (1 at 2.27, 2 at 2.35 and 2 at 2.41 Å) and 4 Ca at 3.24 Å", "Ge1 and Ge4": "4 Co at 2.35 to 2.47 Å, 4 Ge at 2.99 Å, 2 La at 3.17 to 3.21 Å and 2 Ca at 3.14 to 3.19 Å", "Ge2": "1 Co at 2.32 Å, 2 Ge at 2.57 Å, 4 La at 3.20 Å and 2 Ca at 3.32 Å", "Ge3": "1 Co at 2.27 Å, 2 Ge at 2.57 Å, 4 Ca at 3.16 Å and 2 La at 3.41 Å"}, "shortest_distances_of_other_pairs_Å": {"Co–Co": 3.77}, "lowest_mixture_of_other_formulas": [{"formula": "CaCo2Ge2", "space_group": "I4/mmm", "share_of_atoms": 0.312, "formation_energy_eV_per_atom": -0.398, "structure_is_from": "the Materials Project"}, {"formula": "LaCoGe3", "space_group": "I4mm", "share_of_atoms": 0.312, "formation_energy_eV_per_atom": -0.569, "structure_is_from": "the Materials Project"}, {"formula": "LaCoGe2", "space_group": "Cmcm", "share_of_atoms": 0.25, "formation_energy_eV_per_atom": -0.655, "structure_is_from": "the Materials Project"}, {"formula": "CaGe", "space_group": "Cmcm", "share_of_atoms": 0.125, "formation_energy_eV_per_atom": -0.757, "structure_is_from": "the Materials Project"}], "energy_above_that_mixture_meV_per_atom": 34}, "notes_on_the_results": {"notes": ["The formation energy is relative to fcc Ca, double hcp La, ferromagnetic fcc Co (lower in r²SCAN than its usual form) and diamond Ge.", "Only some starts reach its moments, and DFT often gives such a metal moments that the real one lacks, so this one's may not be real."]}, "run_times": {"relaxation_and_ground_state": ["The learned potential PET-OMat, first guess at the structure, which DFT may not use (8 atoms): 10 s on 4 vCPUs (AMD EPYC).", "r²SCAN single point, 10 runs (8 atoms): from 19 s (384 k-points, light settings) to 66 s (320 k-points, spin-polarised, light settings) on 4 vCPUs, summing to 5.7 min.", "r²SCAN single point, 7 runs (16 atoms, spin-polarised): from 18 s (160 k-points, light settings) to 90 s (288 k-points) on 16 vCPUs (AMD EPYC), summing to 4.7 min.", "r²SCAN relaxation, 3 runs: from 13 s (8 atoms, 280 k-points, 6 steps) to 93 s (16 atoms, 147 k-points, spin-polarised, 7 steps) on 16 vCPUs (AMD EPYC), summing to 2.0 min.", "r²SCAN single point with band energies (16 atoms, 288 k-points, bands at 219 k-points, spin-polarised): 2.5 min on 16 vCPUs (AMD EPYC).", "Together these used 2.8 vCPU-hours."]}}